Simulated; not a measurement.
{"formula": "Ba2Mg4InGe3", "space_group": "P-4m2", "property": "electric field gradients and quadrupole couplings", "method": {"name": "r²SCAN", "program": "dft", "known_error": "In our tests on 74 crystals, 83 quadrupole couplings of various elements lay typically 10% from the measured ones, and within 25% four times in five, though small ones can be far off."}, "notes": ["The gradients are for atoms at rest. Vzz is the tensor's principal value of largest size. A coupling is the size of eQVzz/h, for the isotope's tabulated quadrupole moment Q (Stone, IAEA, INDC(NDS)-0833, 2021). A site's number counts its element's sites in the structure's order.", "Spin–orbit coupling is left out, which can move the gradients at and beside In. In our tests it moved some heavy elements' by next to nothing, and Bi's in Bi₂Se₃ by over half."], "caution": "Some of these results are doubtful; see the notes after them.", "values": {"sites": {"Ba": {"Vzz_1e21_V_per_m2": 4.66, "asymmetry": 0.62, "isotope": "137Ba", "quadrupole_coupling_size_MHz": 26.6, "highest_NQR_line_MHz": 14.1}, "Mg1": {"Vzz_1e21_V_per_m2": 0.09, "asymmetry": 0.0, "isotope": "25Mg", "quadrupole_coupling_size_MHz": 0.434, "highest_NQR_line_MHz": 0.13}, "Mg2": {"Vzz_1e21_V_per_m2": 0.03}, "Mg3": {"Vzz_1e21_V_per_m2": -0.95, "asymmetry": 0.67, "isotope": "25Mg", "quadrupole_coupling_size_MHz": 4.57, "highest_NQR_line_MHz": 1.28}, "In": {"Vzz_1e21_V_per_m2": -22.7, "asymmetry": 0.0, "Vzz_axis": "along c", "isotope": "115In", "quadrupole_coupling_size_MHz": 424, "highest_NQR_line_MHz": 70.7}, "Ge1": {"Vzz_1e21_V_per_m2": -12.3, "asymmetry": 0.0, "isotope": "73Ge", "quadrupole_coupling_size_MHz": 58.1, "highest_NQR_line_MHz": 9.68}, "Ge2": {"Vzz_1e21_V_per_m2": 1.21, "asymmetry": 0.02, "isotope": "73Ge", "quadrupole_coupling_size_MHz": 5.74, "highest_NQR_line_MHz": 0.957}}}, "structure": {"cell": {"a": 4.691, "c": 11.697}, "sites": [["Ba", "2g", 0, 0.5, 0.2432], ["Mg", "1a", 0, 0, 0], ["Mg", "1b", 0.5, 0.5, 0], ["Mg", "2g", 0, 0.5, 0.6408], ["In", "1c", 0.5, 0.5, 0.5], ["Ge", "1d", 0, 0, 0.5], ["Ge", "2g", 0, 0.5, 0.8702]], "relaxed_in": "r²SCAN", "starting_structure": "a calculated one from the Alexandria database"}, "ground_state": {"method": "r²SCAN", "program": "dft", "energy_above_hull_meV_per_atom": 41, "magnetic_order": "none"}, "notes_on_the_results": {"notes": ["By Löwdin's projections, In's p orbital along the axis of Vzz holds 1.15 electrons, and the two across it 0.70 each on average. These counts move charge from anions to cations, so they compare only between sites with like neighbours, and to about 0.03 electron. In our tests such counts followed large changes of a gradient, but not always those of about 10%.", "At Ba, Mg1, Mg2, Mg3, Ge1 and Ge2, a coarser mesh of k-points may change the gradient by up to a quarter, or by 0.04 × 10²¹ V/m² where it is small.", "At Mg2 the asymmetry comes out as 0.00, and 25Mg's coupling and highest NQR line as 0.161 and 0.048 MHz. Only Vzz is given as a value, and it shows only that the gradient is near zero, since in a metal so small a one may be mostly the k-mesh's noise."]}, "run_times": {"this_property": ["r²SCAN single point with electric field gradients, 2 runs (10 atoms): 16 s (726 k-points) and 24 s (1,568 k-points) on 16 vCPUs (AMD EPYC).", "r²SCAN single point (10 atoms, 384 k-points): 40 s on 4 vCPUs (AMD EPYC).", "Together these used 13 vCPU-minutes."]}}